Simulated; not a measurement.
{"formula": "CsHgScCl6", "space_group": "P312", "property": "relaxed structure and formation energy", "method": {"name": "r²SCAN+rVV10", "program": "dft"}, "notes": ["A learned potential took the relaxation's first steps, and DFT finished it. No distortion of lower symmetry was looked for, except any that an order of spins or orbitals brings, so the crystal may be unstable against one.", "The values with spin–orbit coupling rest on a further run, with no atom moved. All the others leave it out.", "The hull is built from a list of measured and predicted phases of these elements, in the same method. Most of those were relaxed by a learned potential and then loosely by DFT, which in a few left the potential's cell as it was.", "In our tests the cohesive energies of 22 transition metals missed by 0.4 eV per atom on average, and a compound carries its elements' errors in proportion.", "Our list of phases has no other structure of this formula, so none was compared.", "The gap of a halide in r²SCAN+rVV10 is typically 25 to 35% too narrow, by our tests."], "values": {"formation_energy_eV_per_atom": -1.915, "energy_above_hull_meV_per_atom": 59, "cohesive_energy_eV_per_atom": 3.43, "band_gap_eV": 3.15, "gap_is_direct": true, "least_direct_gap_eV": 3.15, "density_g_per_cm3": 3.29, "volume_Å3_per_atom": 33.17, "magnetic_order": "none", "formation_energy_with_spin_orbit_eV_per_atom": -1.911, "band_gap_with_spin_orbit_eV": 3.11, "least_direct_gap_with_spin_orbit_eV": 3.11, "dimensions_of_bonding": 3, "is_polar": false, "nearest_neighbours_Å": {"Sc–Cl": 2.5, "Hg–Cl": 2.67, "Cs–Cl": 3.43}, "neighbours": {"Cs": "6 Cl at 3.43 Å [CsCl₆ octahedron, angles 78 to 104°]", "Hg": "6 Cl at 2.67 Å [HgCl₆ octahedron, angles 79 to 97°]", "Sc": "6 Cl at 2.50 Å [ScCl₆ octahedron, angles 86 to 97°]", "Cl": "1 Sc at 2.50 Å, 1 Hg at 2.67 Å (Sc–Cl–Hg 97°) and 1 Cs at 3.43 Å"}, "shortest_distances_of_other_pairs_Å": {"Hg–Sc": 3.88}, "lowest_mixture_of_other_formulas": [{"formula": "Cs3Sc2Cl9", "space_group": "R-3c", "share_of_atoms": 0.518, "formation_energy_eV_per_atom": -2.547, "structure_is_from": "the Materials Project"}, {"formula": "HgCl2", "space_group": "Pnma", "share_of_atoms": 0.333, "formation_energy_eV_per_atom": -0.845, "structure_is_from": "the Materials Project"}, {"formula": "ScCl3", "space_group": "R-3", "share_of_atoms": 0.148, "formation_energy_eV_per_atom": -2.51, "structure_is_from": "the Materials Project"}], "energy_above_that_mixture_meV_per_atom": 59}, "structure": {"cell": {"a": 6.722, "c": 7.629}, "sites": [["Cs", "1a", 0, 0, 0], ["Hg", "1d", "1/3", "2/3", 0.5], ["Sc", "1f", "2/3", "1/3", 0.5], ["Cl", "6l", 0.382, 0.0199, 0.3068]], "relaxed_in": "r²SCAN+rVV10", "before_relaxation": {"source": "a calculated one from the Alexandria database", "space_group": "P312", "cell": {"a": 6.894, "c": 7.682}, "sites": [["Cs", "1a", 0, 0, 0], ["Hg", "1d", "1/3", "2/3", 0.5], ["Sc", "1f", "2/3", "1/3", 0.5], ["Cl", "6l", 0.392, 0.0221, 0.3062]]}}, "notes_on_the_results": {"notes": ["Through its 6 Cl, Hg shares edges with 3 Sc. Through its 6 Cl, Sc shares edges with 3 Hg. That count leaves out Cs.", "The formation energy is relative to bcc Cs, solid Hg, hcp Sc (ferromagnetic in r²SCAN+rVV10, unlike the real metal; the moments lower that metal by about 40 meV per Sc atom) and Cl₂ molecules.", "No moments survive from a start with parallel spins.", "The band gap is direct, at Γ."], "on_the_method": {"known_error": "On compounds with a large volume per atom in our tests, it missed measured formation enthalpies by 0.06 eV per atom and volumes by 1.7% on average. Its competing phases and elements may have used any of our builds. Put on one zero, their energies agreed within 0.13 meV per atom in nine of ten, but about one magnetic run in fifty ended in another state."}}, "run_times": {"relaxation_and_ground_state": ["The learned potential PET-MAD, first guess at the structure, which DFT may not use (9 atoms): 13 s on 4 vCPUs (Intel Xeon).", "r²SCAN+rVV10 single point, 3 runs (9 atoms): from 9 s (3×3×3 k-mesh) to 20 s (150 k-points) on 4 vCPUs (Intel Xeon), summing to 49 s.", "r²SCAN+rVV10 relaxation (9 atoms, 48 k-points, 6 steps): 22 s on 4 vCPUs (Intel Xeon).", "r²SCAN+rVV10 single point with band energies, 3 runs (9 atoms, 48 k-points): from 12 s (bands at 7 k-points) to 21 s (bands at 33 k-points) on 4 vCPUs (Intel Xeon), summing to 47 s.", "r²SCAN+rVV10+SOC single point with band energies (9 atoms, 3×3×3 k-mesh, bands at 10 k-points): 6 s on 16 vCPUs (AMD EPYC).", "Together these used 10 vCPU-minutes."]}}